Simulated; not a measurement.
{"formula": "CuMg2AlSe4", "space_group": "I-42m", "property": "effective masses", "method": {"name": "r²SCAN without spin–orbit coupling or phonons, as the bare bands' conductivity masses, averaged over each edge's carriers at 300 K", "program": "The DFT code and BoltzTraP2 26.3.1"}, "notes": ["A carrier's mass is the harmonic mean over directions.", "The distance to the next band is the least at one k-point, among the states within 0.1 eV of the edge.", "The remaining notes are on the crystal's structure and ground state.", "r²SCAN puts Cu's and Ag's filled d levels too high, so such a compound's gap is typically 0.6 to 1.1 eV too narrow, and can close."], "caution": "Some of these results are doubtful; see the notes after them.", "structure": {"cell": {"a": 5.767, "c": 11.495}, "sites": [["Cu", "2a", 0, 0, 0], ["Mg", "4d", 0, 0.5, 0.25], ["Al", "2b", 0, 0, 0.5], ["Se", "8i", 0.2457, 0.2457, 0.3844]], "relaxed_in": "r²SCAN", "starting_structure": "a calculated one from the Alexandria database"}, "values": {"electron_mass_mₑ": 0.19, "electron_masses_by_direction_mₑ": {"in the ab plane": 0.19, "along c": 0.2}, "electron_density_of_states_mass_mₑ": 0.19, "effective_density_of_conduction_states_at_300_K_per_cm3": 2.1e+18, "conduction_bottom_at": "Γ", "distance_to_the_next_conduction_band_eV": 0.53, "hole_mass_mₑ": 3.3, "hole_masses_by_direction_mₑ": {"in the ab plane": 3.5, "along c": 3.0}, "hole_density_of_states_mass_mₑ": 3.8, "effective_density_of_valence_states_at_300_K_per_cm3": 1.9e+20, "valence_top_at": "Γ", "distance_to_the_next_valence_band_eV": 0.03}, "ground_state": {"method": "r²SCAN", "program": "dft", "energy_above_hull_meV_per_atom": 18, "magnetic_order": "none"}, "notes_on_the_results": {"on_the_method": {"known_error": "We have no test on bands as narrow as its holes', whose masses depend strongly on the functional, and whose real carriers often hop as small polarons, while in our tests the electrons' masses of 12 semiconductors were 8% off HSE06's."}}, "run_times": {"this_property": ["r²SCAN single point with band energies, 2 runs (8 atoms, 75 k-points): 8 s (bands at 30 k-points) and 13 s (bands at 64 k-points) on 4 vCPUs (AMD EPYC).", "r²SCAN single point with band energies, 4 runs (8 atoms, 75 k-points): from 13 s (bands at 160 k-points) to 20 s (bands at 320 k-points) on 16 vCPUs, summing to 66 s.", "BoltzTraP2, band interpolation and Boltzmann transport (8 atoms, 5 bands, 477 irreducible k-points): 13 s on 4 vCPUs (Intel Xeon).", "Together these used 20 vCPU-minutes."]}}